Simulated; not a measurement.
{"formula": "Sr3IrC4", "space_group": "C2/m", "property": "Bader charges", "method": {"name": "r²SCAN, with Bader's analysis of the density", "program": "our DFT code", "known_error": "In our tests on over 100 crystals, our DFT code's and VASP's mean charges of an element differed by 0.01 e in the median, and by about 0.3 e at most, in perchlorates, where our DFT code's match a calculation with all the electrons."}, "notes": ["Sites are numbered by element in the order of the structure's list, and are given only where an element's atoms differ by 0.05 e or more.", "A Bader charge is not an oxidation state: in a salt it's usually smaller, and in an alloy it also counts how the atoms share the space.", "Our own script averages the atoms' charges, and gives any maximum of the density on a bond between two like atoms of a non-metal or metalloid to those atoms.", "Electrons between the atoms, as in an electride, count as an atom's unless the density has a maximum there.", "The values leave out spin–orbit coupling."], "values": {"mean_charges_e": {"Sr": 1.44, "Ir": -0.74, "C": -0.89}, "charges_of_unlike_sites_e": {"C1": -0.83, "C2": -0.96}, "mean_basin_volumes_Å3": {"Sr": 18.9, "Ir": 26.9, "C": 16.9}}, "structure": {"cell": {"a": 16.376, "b": 3.908, "c": 4.826, "beta": 102.02}, "sites": [["Sr", "2a", 0, 0, 0], ["Sr", "4i", 0.1694, 0, 0.7047], ["Ir", "2d", 0, 0.5, 0.5], ["C", "4i", 0.3391, 0, 0.7979], ["C", "4i", 0.4018, 0, 0.6731]], "relaxed_in": "r²SCAN", "starting_structure": "a calculated one from the Alexandria database"}, "ground_state": {"method": "r²SCAN", "program": "our DFT code", "energy_above_hull_meV_per_atom": 0, "magnetic_order": "none"}, "run_times": {"this_property": ["Our DFT code, r²SCAN single point with Bader charges (8 atoms, 675 k-points): 9 s on 16 vCPUs (AMD EPYC)."]}}